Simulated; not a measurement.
{"formula": "MgRu2O6", "space_group": "P4_2/mnm", "property": "surface energy and band edges", "of": {"face": "(1 1 0)", "termination": "2 O, with O at 0.12 Å beneath it as cut"}, "method": {"name": "r²SCAN on a slab, with HSE06 for the band edges that are marked so", "program": "dft", "known_error": "Magnets with a gap are untested, and on ten faces of other crystals ionisation energies were on average 0.8 eV too low in r²SCAN and 0.4 eV off in HSE06, and up to 1.7 and 1.1 too low."}, "notes": ["The slab was started in the crystal's magnetic order, and no other was tried at the face.", "The band edges given are the crystal's own.", "The surface stress is rough: in our test on one face of a metal, it went from 0.8 to 1.9 N/m with the mesh and the thickness.", "The moments are sizes, for each element's outermost atoms, however deep those lie. Each is within a sphere whose radius is about 0.4 of its atom's shortest bond, so a change in that bond at the face changes the value by that alone.", "The cut breaks 6.8 Ru–O (1.94 Å) and 3.4 Mg–O (2.07 Å) bonds per nm², for the two new faces together.", "The slab's atoms weren't shaken in DFT, so any distortion that orders the orbitals at the face may have been missed. In our tests with a U on six faces whose ions have a choice of orbitals, shaking lowered two surface energies, by 12 and 23%.", "The slab is bare and stoichiometric. A learned potential (PET-OMat) chose its cut and starting positions, from which r²SCAN relaxed it, with its middle held. A reconstruction may have been missed.", "The remaining notes are on the crystal's structure and ground state.", "r²SCAN can choose the wrong magnetic order, or give one to a crystal that really has none."], "caution": "Some of these results are doubtful; see the notes after them.", "values": {"surface_energy_J_per_m2": 1.15, "ionisation_energy_eV": 6.63, "electron_affinity_eV": 6.4, "ionisation_energy_hse06_eV": 7.85, "electron_affinity_hse06_eV": 6.51, "work_function_eV": 6.55, "gap_at_face_eV": 0.0, "tensile_surface_stress_averaged_over_directions_N_per_m": 0.6, "outer_atoms_move_out_from_slab_middle_A": {"O": -0.01}, "moment_within_spheres_of_topmost_atoms_μB": {"Ru": 1.09}, "their_moment_within_spheres_in_the_crystal_μB": {"Ru": 1.26}}, "structure": {"cell": {"a": 4.603, "c": 9.024}, "sites": [["Mg", "2a", 0, 0, 0], ["Ru", "4e", 0, 0, 0.3291], ["O", "4f", 0.3176, 0.3176, 0], ["O", "8j", 0.2986, 0.2986, 0.3253]], "relaxed_in": "r²SCAN", "starting_structure": "a calculated one from the Open Quantum Materials Database", "slab": {"atoms": 108, "thickness_A": 19.5, "surface_cell": {"a": 6.51, "b": 9.02, "gamma": 90.0}}}, "ground_state": {"method": "r²SCAN", "program": "dft", "energy_above_hull_meV_per_atom": 0, "magnetic_order": "antiferromagnetic"}, "notes_on_the_results": {"notes": ["The slab has no gap. That may be because its faces have states of their own, but also because its d or f electrons have filled other orbitals than in the crystal, so all its values are doubtful.", "HSE06 was run on a mesh that is coarse for a slab with no gap, so its band edges are less sure.", "The surface stress isn't converged with thickness: a thinner slab gives 0.8 N/m.", "The remaining notes are on the crystal's structure and ground state.", "Without a U, the gap in r²SCAN of a compound with moments on an open d shell can be several times too narrow.", "The ground state leaves out spin–orbit coupling, which is strong on Ru, and can change or remove the moments, and with them the order and any gap."]}, "run_times": {"this_property": ["The learned potential PET-OMat, first guess at the structure, which DFT may not use (18 atoms): 8 s on 4 vCPUs (AMD EPYC).", "The learned potential PET-OMat, screening and relaxations of candidate slabs, 4 runs: from 46 s (at most 96 atoms, 1 face) to 6.7 min (at most 96 atoms, 10 faces) on 16 vCPUs (AMD EPYC), summing to 13 min.", "r²SCAN relaxation in a fixed cell, 4 runs (spin-polarised, cell with vacuum): from 6 s (54 atoms, 15 k-points, 7 steps) to 17 s (108 atoms, 24 k-points, 8 steps) on one H100 GPU, summing to 41 s.", "r²SCAN relaxation in a fixed cell, 3 runs (spin-polarised, cell with vacuum): from 2.6 min (72 atoms, 24 k-points, 5 steps) to 4.2 min (90 atoms, 15 k-points, 8 steps) on 16 vCPUs (AMD EPYC), summing to 11 min.", "r²SCAN single point, 3 runs (spin-polarised): from 5 s (54 atoms, 21 k-points, cell with vacuum) to 9 s (72 atoms, 54 k-points, cell with vacuum) on one H100 GPU, summing to 20 s.", "r²SCAN single point (108 atoms, 54 k-points, spin-polarised, cell with vacuum): 4.2 min on 32 vCPUs (AMD EPYC).", "r²SCAN single point, 6 runs (spin-polarised, cell with vacuum): from 33 s (54 atoms, 8 k-points) to 4.0 min (90 atoms, 28 k-points) on 16 vCPUs, summing to 12 min.", "r²SCAN single point, 2 runs (18 atoms, spin-polarised): 48 s (189 k-points) and 2.5 min (224 k-points) on 4 vCPUs.", "HSE06 single point with band energies (18 atoms, 75 k-points, bands at 3 k-points, spin-polarised): 69 s on 16 vCPUs (AMD EPYC).", "r²SCAN single point with band energies, 2 runs (18 atoms, bands at 1 k-point, spin-polarised): 14 s (75 k-points) and 19 s (128 k-points) on 4 vCPUs.", "r²SCAN single point with band energies, 2 runs (90 atoms, spin-polarised, cell with vacuum): 4.1 min (21 k-points, bands at 18 k-points) and 6.8 min (28 k-points, bands at 22 k-points) on 16 vCPUs (AMD EPYC).", "HSE06 single point, with its SCF unconverged (72 atoms, 12 k-points, spin-polarised, cell with vacuum): 7.5 min on 32 vCPUs (AMD EPYC).", "HSE06 single point (72 atoms, 12 k-points, spin-polarised, cell with vacuum): 74 min on 32 vCPUs (AMD EPYC).", "HSE06 single point, 2 runs (54 atoms, 8 k-points, spin-polarised, cell with vacuum): 48 to 51 min each on 16 vCPUs (AMD EPYC).", "Together these used 85 vCPU-hours and 61 s of an H100.", "These runs were for 3 cuts of its faces together."]}}